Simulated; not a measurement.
{"formula": "Ca5(PO4)3Br", "space_group": "P6_3/m", "property": "lattice thermal conductivity", "of": {"temperature_K": 600}, "method": {"name": "the phonons' Boltzmann equation with three-phonon, four-phonon and isotope scattering, and wave-like tunnelling between branches, on forces from r²SCAN", "program": "The DFT code, phono3py 4.13 and FourPhonon 1.3, with our own scripts for the force constants", "known_error": "In our tests near 300 K, some in PBEsol, crystals that were too anharmonic for this method or had imaginary modes came out at 0.3 to 4 times the measured value."}, "notes": ["The crystal is taken as perfectly ordered, and any mixing of its elements on one kind of site, as in a solid solution, would usually lower the conductivity, and greatly if their masses differ widely.", "Wavevectors q are in the reciprocal axes of the conventional cell.", "The remaining notes are on the crystal's structure and ground state.", "The gap in r²SCAN is typically 20 to 30% too narrow, by our tests."], "caution": "Some of these results are doubtful; see the notes after them.", "values": {"conductivity_W_per_m_K": null}, "structure": {"cell": {"a": 9.811, "c": 6.688}, "sites": [["Ca", "4f", "1/3", "2/3", 0.0055], ["Ca", "6h", 0.2706, 0.0207, 0.25], ["P", "6h", 0.4147, 0.3806, 0.25], ["O", "6h", 0.1422, 0.6404, 0.25], ["O", "6h", 0.5368, 0.1343, 0.25], ["O", "12i", 0.0852, 0.3583, 0.5642], ["Br", "2b", 0, 0, 0]], "relaxed_in": "r²SCAN", "starting_structure": "a calculated one from the Materials Cloud three-dimensional crystals database, as copied in the data set Massive Atomic Diversity"}, "ground_state": {"method": "r²SCAN", "program": "dft", "energy_above_hull_meV_per_atom": 0, "magnetic_order": "none"}, "notes_on_the_results": {"notes": ["The conductivity isn't settled, since at 600 K the calculated widths of its phonons are on average 10.8% of their frequencies, and we trust this perturbation theory only up to 8%. Without four-phonon scattering, whose calculated rates are unsure once they are so high, the mean width would be 6.3%. The fitted force constants give no imaginary phonon.", "The solution itself came to 1.13 W/(m K), as a mean over directions. That and the figures below may be far off, and count as no values. In our tests, crystals that were too anharmonic mostly came out at 0.4 to 0.9 times their measured conductivities, but CuI at 4 times. The force constants were fitted to the forces in 34 randomly displaced supercells, with Born charges found by perturbation theory with r²SCAN.", "By direction, the solution came to 1.09 W/(m K) in the plane of a and b, and 1.21 along c.", "The heat capacity is 2.77 MJ/(m³ K). In displacements as large as classical thermal motion's, the cubic forces are 20% of the harmonic ones. The strongest bonds set that figure, which says little of a loosely held atom. Over all the modes, most of which carry little heat, the phonons' widths are on average 10.8% of their frequencies, and would be 6.3% without four-phonon scattering. Four-phonon collisions make 32% of the scattering of those that carry the heat.", "Half of the heat is carried by phonons below 52 cm⁻¹, and nine tenths below 271, in a spectrum that reaches 1140 and whose widest gap runs from 617 to 946. Half is carried by free paths of over 4.0 nm, in modes that hold 0.41% of the heat capacity. Half is carried by phonons that are faster than 2.9 km/s, and half by those that live longer than 1.2 ps. These medians follow whichever modes still carry the heat, so more scattering can raise them.", "By frequency, in steps of 100 cm⁻¹ from zero, the shares of the heat are 73, 13, 5, 2, 1 and 2%, with 3% above 600. By branch, counted from the lowest at each wavevector, the first 6 carry 14, 26, 6, 16, 2 and 4%, and the other 120 together 32%.", "These are the 8 modes with the largest shares of the heat on this mesh of 125 wavevectors, each with its number of equivalent wavevectors, its frequency, speed and lifetime, and their joint share: branch 4 at q = (1/5, 0, 0), ×6, 46 cm⁻¹, 5.5 km/s, 3.4 ps, 14.8%; branch 2 at q = (1/5, 0, 0), ×6, 28 cm⁻¹, 3.4 km/s, 7.5 ps, 12.5%; branch 1 at q = (1/5, 0, 1/5), ×12, 43 cm⁻¹, 2.9 km/s, 2.4 ps, 6.4%; branch 2 at q = (1/5, 0, 1/5), ×12, 44 cm⁻¹, 3.0 km/s, 2.1 ps, 6.2%; branch 1 at q = (1/5, 0, 0), ×6, 27 cm⁻¹, 2.9 km/s, 3.1 ps, 3.6%; branch 2 at q = (1/5, 1/5, 1/5), ×12, 56 cm⁻¹, 2.9 km/s, 1.4 ps, 2.8%; branch 1 at q = (0, 0, 1/5), ×2, 35 cm⁻¹, 3.3 km/s, 2.9 ps, 2.2%; branch 2 at q = (0, 0, 1/5), ×2, 35 cm⁻¹, 3.3 km/s, 2.9 ps, 2.2%. The modes nearest Γ also stand for the longer waves that the mesh misses, so their shares, and those of the lowest frequencies, depend on the mesh. The four-phonon rates are sampled at random, so the lifetime and share of a mode that is scattered mostly that way can be far off.", "It would be 24% higher without four-phonon scattering, the same with one isotope of each element, and the same by relaxation times, which treat every collision as resisting the flow. Tunnelling between modes gives 66% of it, or 0.75 W/(m K), which is left out of the shares of the heat above. Our own correction for the longest sound waves, which phono3py's mesh samples poorly, gives 6% of the conductivity. In grains of 100 nm, whose walls scatter every phonon, it is 1.10 W/(m K), or 97% as much. That includes 0.75 W/(m K) of tunnelling, which was calculated again with the walls' scattering added to the modes' widths. Of the heat in those grains, tunnelling aside, half is carried below 56 cm⁻¹ and nine tenths below 292, and the lowest three branches carry 44%. With tunnelling, the conductivity within such a grain is 1.05 W/(m K) along a, 1.05 along b and 1.19 along c. Tunnelling isn't calculated again for the mean values without four-phonon scattering and with one isotope of each element, but is held at 0.75 W/(m K).", "By the fitted force constants, the lowest optical mode at Γ is 43 cm⁻¹, moving the atoms mostly along c, with 81% of its kinetic energy on Br and 13% on O; and the lowest mode of the waves that double the cell, at M, is 37 cm⁻¹, moving the atoms mostly along c, with 89% of its kinetic energy on Br. Under 40 cm⁻¹ the fit can be off by tens of cm⁻¹, and can hide a weak instability. A mode can be low because its atoms are heavy, so these shares needn't show which atom is held most loosely.", "At 600 K its phonons are strongly damped. Heat then also shifts their frequencies, which is left out, and can change the value by a third or more.", "A separate calculation of its harmonic spectrum, by frozen waves, found no imaginary mode at its own wavevectors."]}, "run_times": {"this_property": ["Drawing of randomly displaced supercells: 4 s on 4 vCPUs (AMD EPYC).", "r²SCAN single point, 38 runs: from 10 s (168 atoms, 1 k-point) to 28 s (210 atoms, 2 k-points) on 16 vCPUs (AMD EPYC), summing to 12 min.", "r²SCAN DFPT permittivity and Born charges with their ground state (42 atoms, 36 k-points, further k-points of its own for the field's response): 66 s on 16 vCPUs (AMD EPYC).", "phono3py and FourPhonon, phonon Boltzmann transport with three-phonon scattering and randomly sampled four-phonon processes, after a fit of force constants to given forces (42 atoms, 125 three-phonon q-points): 4.6 min on 16 vCPUs (AMD EPYC).", "Together these used 4.7 vCPU-hours."]}}